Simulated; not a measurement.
{"material": "amorphous Sb₄₁Se₅₉", "family": "infrared chalcogenide glasses", "design": {"base": "Se", "second": "Sb", "second_percent": 41, "third": null, "third_percent": 0, "fourth": null, "fourth_percent": 0}, "nominal_atomic_percent": {"Sb": 41.0, "Se": 59.0}, "method": "A learned potential (a NEP) cooled 6 melts of about 100 atoms (starting temperature 1200 K) at 0.7 to 2.1 K/ps, under 0.3 GPa, and another, PET-MAD, annealed them. r²SCAN+rVV10 then relaxed each glass's atoms and volume at 0 K. The melts were cooled under a load, which was chosen to bring six trial glasses near their measured densities. So fast a quench leaves more disorder than a real glass has, and the composition may really crystallise or unmix. VASP then calculated the cells in r²SCAN+rVV10 at one k-point, without spin. A cell counts as relaxed if no force is over 0.15 eV/Å. A learned potential proposes how the ions follow a strain or a field, and directions in which it slides are pinned. That can leave one cell's modulus a fifth too high. The moduli are Voigt's averages, an upper bound. Neighbours are counted within 0.4 Å of the sum of their covalent radii but not across four-membered rings, and their means are over the atoms. The mean bond length averages each kind of bond's median. The formation energy is from the elements' crystals and molecules, whose runs had their own cutoff and k-meshes, with no correction. The electrons' responses are plain r²SCAN's. The spectrum is of independent electrons on a finer mesh, with the empty bands raised by HSE06's shift. Tauc's line is fitted where α is 100,000 to 400,000 per cm. The index is at 1550 nm, from that spectrum alone. The index leaves out the defects' absorption, below the Tauc gap or under 0.25 eV in r²SCAN. A nearly gapless cell's index can be a fifth from the others'.", "check_against_measurements": {"summary": "Against measurements on chalcogenide films and glasses, this method's mean error, and its root-mean-square error in a change, were: density 3% low and 4% (32 cases, and 1 with no value); Young's modulus 14% low and 20% (32 cases); index 7% high and 11% (18 cases); dielectric constant κ 4% high and 24% (8 cases, and 2 with no value); Tauc gap 22% low and 29% (27 cases). Over amorphous materials of all sorts, they were 1% high and 2% for 50 bond lengths, and 1% high and 13% for 53 coordination numbers. Between like materials the Tauc gap did no better than predicting no change. There were too few cases to judge dielectric constant κ. No formation energy or thermal conductivity was compared.", "properties": {"density": {"bar": "met", "least_change_taken_as_resolved": "10%"}, "Young's modulus": {"bar": "missed, with an error in a change of 20%, against a bar of 13% and 44% for predicting no change", "least_change_taken_as_resolved": "22%"}, "refractive index": {"bar": "missed, with an error in a change of 11%, against a bar of 3.5% and 22% for predicting no change", "least_change_taken_as_resolved": "13%"}, "mean bond length": {"bar": "missed, with an error in a change of 2.7% among films, against a bar of 2% and 22% for predicting no change", "least_change_taken_as_resolved": "4%"}, "mean coordination number": {"bar": "missed, with an error in a change of 13% (15% among films), against a bar of 10% and 69% for predicting no change", "least_change_taken_as_resolved": "17%"}}, "failed": {"Tauc gap, between like materials": "an error in a change of 29%, against a bar of 9% and 24% for predicting no change"}}, "remarks": ["Tauc's line is fitted to the cells' mean r²SCAN spectrum of independent electrons, raised by that much, where α is 100,000 to 400,000 cm⁻¹."], "caution": "Some of these results are doubtful; see the notes after them.", "density_g_per_cm3": {"mean": 5.229, "standard_error": 0.042, "cells": 5}, "youngs_modulus_gpa": {"mean": 19.857, "standard_error": 1.327, "cells": 4}, "refractive_index": {"mean": 3.351, "standard_error": 0.096, "cells": 3}, "static_dielectric_constant": {"mean": 28.809, "standard_error": 1.614, "cells": 3}, "tauc_gap_ev": {"mean": 1.351, "standard_error": 0.057, "cells": 3}, "mean_coordination": {"mean": 2.51, "standard_error": 0.03, "cells": 5}, "mean_bond_length_angstrom": {"mean": 2.648, "standard_error": 0.006, "cells": 5}, "formation_energy_ev_per_atom": {"mean": -0.189, "standard_error": 0.003, "cells": 5}, "reuss_lower_bound_on_youngs_modulus_gpa": 16.934, "neighbours": {"Sb": {"Sb": {"number": 0.118, "median_distance_angstrom": 2.964}, "Se": {"number": 3.005, "median_distance_angstrom": 2.642}}, "Se": {"Sb": {"number": 2.085, "median_distance_angstrom": 2.642}}}, "spectrum": {"note": "Near and below the gap it includes the defect states that so fast a quench leaves.", "photon_energy_ev": [0.4, 0.9, 1.4, 1.9, 2.4, 2.9, 3.4, 3.9, 4.4], "epsilon_2": [0.0, 0.0, 0.537, 4.14, 9.689, 13.475, 15.028, 14.546, 12.646]}, "notes_on_the_results": {"remarks": ["1 of the 6 melts showed Bragg peaks at first, and ended amorphous only when cooled again, faster.", "1 of the 6 melts ended with crystallites or stacked layers, and is left out.", "Cell 6 gave no elastic constants. They came out unstable, which this method's noise can cause.", "HSE06's highest filled and lowest empty levels at Γ, which may be a defect's, lie 1.31, 1.52, 1.28 eV apart in the cells. It puts the six levels on each side of the gap 0.38 eV further apart, on average, than r²SCAN does.", "The cells' own indices are 3.537, 3.260, 3.249, and those cells' mean density is 5.225 g/cm³."]}, "run_times": ["melt and quench on a learned NEP in LAMMPS, and an anneal on PET-MAD-S 1.6, 6 runs (98 to 102 atoms): 839 to 1,061 s each on 4 vCPUs (AMD EPYC).", "r²SCAN+rVV10 relaxation in VASP, 5 runs (98 to 102 atoms): 662 to 2,339 s each on 16 vCPUs (AMD EPYC).", "r²SCAN response to a field in VASP, 3 runs (98 to 102 atoms): 896 to 1,610 s each on 16 vCPUs (AMD EPYC, Intel Xeon).", "r²SCAN+rVV10 force constants in VASP, 3 runs (98 to 102 atoms): 415 to 604 s each on 16 vCPUs (AMD EPYC).", "r²SCAN+rVV10 elastic constants in VASP, 4 runs (98 to 102 atoms): 655 to 1,092 s each on 16 vCPUs (AMD EPYC, Intel Xeon).", "HSE06 levels in VASP, 3 runs (98 to 102 atoms): 147 to 196 s each on 16 vCPUs (AMD EPYC, Intel Xeon).", "r²SCAN optical spectrum in VASP, 3 runs (98 to 102 atoms): 347 to 614 s each on 16 vCPUs (AMD EPYC, Intel Xeon).", "r²SCAN+rVV10 elastic constants in VASP, with no result: 1,544 s on 16 vCPUs (AMD EPYC)."]}